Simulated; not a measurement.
{"formula": "BaPd5", "space_group": "P6/mmm", "property": "surface energy and work function", "of": {"face": "(1 0 -1 0)", "terminations": ["BaPd, with Pd at 1.60 Å beneath it as cut", "Pd, with 2 Pd at 0.80 Å beneath it as cut"]}, "method": {"name": "r²SCAN on a slab", "program": "dft", "known_error": "In our r²SCAN tests, work functions were 0.2 eV too low on average and up to 0.7 (37 faces of 16 crystals), and five elements' mean surface energies within 21% of measurement; compounds' are untested."}, "notes": ["The surface stress is rough: in our test on one face of a metal, it went from 0.8 to 1.9 N/m with the mesh and the thickness.", "The cut breaks 29.0 Ba–Pd (3.20 to 3.53 Å) and 20.7 Pd–Pd (2.70 to 3.20 Å) bonds per nm², for the two new faces together.", "The slab's two sides differ, so its energy and stress are their means, and any pair of numbers is in the order of the terminations.", "The slab is bare and stoichiometric. A learned potential (PET-OMat) chose its cut and starting positions, from which r²SCAN relaxed it, with its middle held. A reconstruction may have been missed, and no other thickness was tried."], "values": {"mean_surface_energy_J_per_m2": 1.27, "work_function_eV": [2.57, 5.31], "mean_tensile_surface_stress_averaged_over_directions_N_per_m": 0.8, "outer_atoms_move_out_from_slab_middle_A": [{"Ba": -0.1, "Pd": -0.04}, {"Pd": -0.25}]}, "structure": {"cell": {"a": 5.547, "c": 4.354}, "sites": [["Ba", "1a", 0, 0, 0], ["Pd", "2c", "1/3", "2/3", 0], ["Pd", "3g", 0.5, 0, 0.5]], "relaxed_in": "r²SCAN", "starting_structure": "a calculated one from the Materials Project", "slab": {"atoms": 18, "thickness_A": 14.4, "surface_cell": {"a": 4.35, "b": 5.55, "gamma": 90.0}}}, "ground_state": {"method": "r²SCAN", "program": "dft", "energy_above_hull_meV_per_atom": 0, "magnetic_order": "none"}, "notes_on_the_results": {"notes": ["Another cut of this face gives 1.29 J/m²."]}, "run_times": {"this_property": ["The learned potential PET-OMat, first guess at the structure, which DFT may not use (6 atoms): 8 s on 4 vCPUs (AMD EPYC).", "The learned potential PET-OMat, screening and relaxations of candidate slabs, 3 runs (at most 112 atoms): from 43 s (1 face) to 2.4 min (12 faces) on 16 vCPUs, summing to 4.1 min.", "r²SCAN relaxation in a fixed cell, 7 runs (cell with vacuum): from 22 s (24 atoms, 49 k-points, 4 steps) to 4.7 min (60 atoms, 24 k-points, 5 steps) on 16 vCPUs, summing to 13 min.", "r²SCAN single point, 10 runs: from 20 s (24 atoms, 100 k-points, cell with vacuum) to 4.8 min (60 atoms, 48 k-points, cell with vacuum) on 16 vCPUs (AMD EPYC), summing to 17 min.", "r²SCAN single point, 3 runs (6 atoms): from 14 s (1,500 k-points) to 47 s (2,100 k-points) on 4 vCPUs (AMD EPYC), summing to 1.8 min.", "Together these used 9.3 vCPU-hours.", "These runs were for 7 cuts of its faces together."]}}